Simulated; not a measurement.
{"formula": "Mg2BN2Br", "space_group": "C2/c", "property": "refractive index and optical absorption", "method": {"name": "r²SCAN by independent particles, moved to HSE06's gap, without excitons, local fields, phonons or spin–orbit coupling", "program": "dft", "known_error": "In our tests on 54 crystals with direct gaps over 1.2 eV, it missed the refractive index measured below the gap by 3% on average, while Abbe numbers were about a quarter too high, and absorption near the edge was often only half the measured."}, "notes": ["Local fields, which are strong in a molecule or a molecular ion, would lower the index most along its bonds, and can halve the birefringence.", "The onsets rest on HSE06's gap, which is too narrow in such halides, and leave out excitons, which lower a real edge and so take back part of that error. In our tests on five, that gap lay from 1.5 eV under the measured edge of absorption to 0.3 above it.", "The remaining notes are on the crystal's structure and ground state.", "The gap in r²SCAN is typically 20 to 30% too narrow, by our tests."], "values": {"refractive_index_at_long_wavelengths": 1.86, "electronic_permittivity": 3.48, "refractive_index_at_589_nm": 1.9, "refractive_index_at_589_nm_by_polarisation": {"at 3° from c": 1.8, "along b": 1.86, "nearly perpendicular to the bc plane": 2.03}, "birefringence_at_long_wavelengths": 0.213, "birefringence_at_589_nm": 0.227, "abbe_number": 36, "onset_of_direct_absorption_at_1_per_μm_eV": 5.3, "onset_above_band_gap_eV": 0.69, "onset_of_direct_absorption_at_10_per_μm_eV": 6.09, "direct_absorption_at_589_nm_per_μm": 0, "efficiency_of_an_ideal_solar_cell_0.5_μm_thick_by_direct_absorption_percent": 0.0}, "structure": {"cell": {"a": 9.143, "b": 6.618, "c": 6.49, "beta": 109.36}, "sites": [["Mg", "8f", 0.2421, 0.1029, 0.1637], ["B", "4e", 0, 0.8869, 0.25], ["N", "8f", 0.1549, 0.1126, 0.822], ["Br", "4e", 0, 0.3693, 0.25]], "relaxed_in": "r²SCAN", "starting_structure": "a calculated one from the Materials Project"}, "ground_state": {"method": "r²SCAN", "program": "dft", "energy_above_hull_meV_per_atom": 6, "magnetic_order": "none"}, "notes_on_the_results": {"notes": ["Every transition is moved up by 0.67 eV, which makes the least direct gap 5.09 eV, as in HSE06. The band gap in HSE06 is 4.61 eV, and without phonons nothing is absorbed between the two.", "The transition across r²SCAN's least direct gap, at Γ, is forbidden or nearly so: its Kane energy 2|p|²/m is under 0.01 eV. The first transition at that point whose mean Kane energy is 1 eV or more lies 0.14 eV higher.", "Some polarisation reaches 1 per μm at 5.22 eV, and at 5.98 eV all of them do, a spread of 0.76 eV. The first polarisation lies at 8° from c and the last perpendicular to the bc plane, 82° apart.", "Up to 12 eV, the mean ε₂, smoothed, has peaks of 6.2 at 8.1 eV, 6.2 at 9.0 eV and 4.7 at 10.8 eV."]}, "run_times": {"this_property": ["HSE06 single point with band energies (12 atoms, 30 k-points, bands at 5 k-points): 9 s on 16 vCPUs (AMD EPYC).", "r²SCAN single point with independent-particle optics, 2 runs (12 atoms, 100 k-points): 11 s (1 k-point for the optics, 23 empty bands) and 2.0 min (39 empty bands) on 4 vCPUs (AMD EPYC).", "Together these used 11 vCPU-minutes."]}}